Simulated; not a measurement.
{"formula": "CsNaCeBr6", "space_group": "P-31c", "property": "spin–orbit splittings at the band edges", "method": {"name": "r²SCAN with spin–orbit coupling", "program": "dft", "known_error": "In our tests on 11 semiconductors with no atom heavier than tellurium, r²SCAN's split-off energies were typically 5% under the measured ones (in Carrier and Wei, arXiv:cond-mat/0403409), while its gaps are usually too narrow, and its spin splittings have had only one test against measurement (Sakano et al., arXiv:1205.3005)."}, "notes": ["The bands, and so the gap, were made self-consistent with spin–orbit coupling, with no atom moved.", "The crystal has an inversion, which with time reversal keeps every level twofold, so no band's spins are split.", "The remaining notes are on the crystal's structure and ground state.", "r²SCAN leaves the 4f electron of trivalent Ce at the Fermi level, which can make an insulator a metal. A partly filled 4f shell has several states in r²SCAN, and a calculation can end in one that is up to 0.1 eV per atom above the lowest.", "The gap of a halide in r²SCAN+rVV10 is typically 25 to 35% too narrow, by our tests."], "caution": "The crystal's structure or ground state is in some doubt; see the notes after the results.", "values": {"r²SCAN_gap_without_the_coupling_eV": 1.54, "r²SCAN_gap_with_the_coupling_eV": 1.4, "valence_top_at": "Γ", "conduction_bottom_at": "Γ", "valence_spin_splitting_meV": 0, "valence_spin_splitting_coefficient_α_eV_Å": 0, "conduction_spin_splitting_meV": 0, "conduction_spin_splitting_coefficient_α_eV_Å": 0}, "structure": {"cell": {"a": 7.426, "c": 15.427}, "sites": [["Cs", "2b", 0, 0, 0], ["Na", "2c", "1/3", "2/3", 0.25], ["Ce", "2d", "2/3", "1/3", 0.25], ["Br", "12i", 0.014, 0.3808, 0.6439]], "relaxed_in": "r²SCAN+rVV10", "starting_structure": "a calculated one from the Alexandria database"}, "ground_state": {"method": "r²SCAN+rVV10", "program": "dft", "energy_above_hull_meV_per_atom": 52, "magnetic_order": "none"}, "notes_on_the_results": {"notes": ["Without the coupling, neither edge is a threefold level that lies clear of the other bands, so no split-off energy is given.", "The remaining notes are on the crystal's structure and ground state.", "Its Ce comes out tetravalent, with no moment, which is doubtful in a compound without N, O, F or Cl: in our tests Ce was trivalent in all 30 such compounds that had a gap and a measured structure, though most of their formulas ask for that. So the real crystal, if it exists, may have moments on Ce, and then a narrower gap or none, whatever the method's usual error."]}, "run_times": {"this_property": ["r²SCAN single point, 2 runs (18 atoms): 15 s (18 k-points) and 24 s (75 k-points) on 4 vCPUs (Intel Xeon).", "r²SCAN single point with band energies, 3 runs (18 atoms, 18 k-points): from 9 s (bands at 38 k-points) to 22 s (bands at 32 k-points) on 16 vCPUs, summing to 42 s.", "r²SCAN+SOC single point with band energies (18 atoms, 18 k-points, with a search for the band edges over many further k-points): 23 s on 16 vCPUs (AMD EPYC).", "Together these used 20 vCPU-minutes."]}}